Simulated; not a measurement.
{"formula": "SiO2", "space_group": "C2/m", "property": "refractive index and optical absorption", "method": {"name": "r²SCAN by independent particles, moved to HSE06's gap, without excitons, local fields, phonons or spin–orbit coupling", "program": "dft", "known_error": "In our tests on 54 crystals with direct gaps over 1.2 eV, it missed the refractive index measured below the gap by 3% on average, while Abbe numbers were about a quarter too high, and absorption near the edge was often only half the measured."}, "notes": ["The onsets share the error of HSE06's gap. In our tests on 19 crystals other than halides to which it gave over 6 eV, HSE06 missed the measured gap, mostly an edge of absorption, by 0.65 eV on average, and was usually too narrow.", "The remaining notes are on the crystal's structure and ground state.", "A real form can lie above another if it is made at high pressure or temperature. DFT can also misrank two forms, as r²SCAN puts rutile above anatase, and hcp Co above bcc.", "The gap in r²SCAN is typically 20 to 30% too narrow, by our tests."], "caution": "The crystal's structure or ground state is in some doubt; see the notes after the results.", "structure": {"cell": {"a": 10.447, "b": 15.105, "c": 8.938, "beta": 105.59}, "sites": [["Si", "8j", 0.0976, 0.1023, 0.3108], ["Si", "8j", 0.148, 0.2557, 0.1051], ["Si", "8j", 0.1958, 0.1025, 0.6702], ["O", "4e", 0.25, 0.25, 0], ["O", "4g", 0, 0.2745, 0], ["O", "4i", 0.1197, 0, 0.2728], ["O", "4i", 0.2373, 0, 0.7037], ["O", "8j", 0.0591, 0.122, 0.7166], ["O", "8j", 0.1541, 0.163, 0.1961], ["O", "8j", 0.1761, 0.1241, 0.4886], ["O", "8j", 0.1886, 0.3358, 0.228]], "relaxed_in": "r²SCAN", "starting_structure": "a measured one from the Crystallography Open Database"}, "values": {"refractive_index_at_long_wavelengths": 1.37, "electronic_permittivity": 1.88, "refractive_index_at_589_nm": 1.38, "birefringence_at_long_wavelengths": 0.001, "birefringence_at_589_nm": 0.001, "abbe_number": 87, "onset_of_direct_absorption_at_1_per_μm_eV": 9.14, "onset_above_band_gap_eV": 1.8, "onset_of_direct_absorption_at_10_per_μm_eV": 9.43, "direct_absorption_at_589_nm_per_μm": 0, "efficiency_of_an_ideal_solar_cell_0.5_μm_thick_by_direct_absorption_percent": 0.0}, "measured": ["Measured on SiO2 (amorphous): electronic permittivity 2.15 (high-frequency dielectric constant).", "Measured on SiO2 (amorphous): electronic permittivity 2.13 (293 K, square of refractive index).", "Measured on SiO2 (amorphous): refractive index 1.458 (visible).", "Measured on SiO2 (quartz): refractive index 1.544 (at 589 nm, uniaxial crystal).", "Measured on SiO2 (amorphous): refractive index 1.45 (infrared).", "Measured on SiO2 (quartz, P3121): size of the birefringence 0.009 (amethyst quartz).", "Measured on SiO2 (quartz, P3121): size of the birefringence 0.0091 (single crystal, at 600 nm).", "Measured on SiO2 (quartz, P3121): size of the birefringence 0.009 (approximate value)."], "ground_state": {"method": "r²SCAN", "program": "dft", "energy_above_hull_meV_per_atom": 21, "magnetic_order": "none"}, "notes_on_the_results": {"notes": ["Every transition is moved up by 1.02 eV, which makes the least direct gap 7.35 eV, as in HSE06. That is also its band gap.", "The transition across r²SCAN's least direct gap, at Γ, is forbidden or nearly so: its Kane energy 2|p|²/m is under 0.01 eV. The first transition at that point whose mean Kane energy is 1 eV or more lies 1.84 eV higher.", "Direct absorption that is under 1 per μm, but can still matter in a thick piece, begins at the least direct gap of 7.35 eV.", "Some polarisation reaches 1 per μm at 9.06 eV, and at 9.25 eV all of them do, a spread of 0.19 eV. The first polarisation lies at 32° from c and the last at 11° from a, 85° apart.", "Up to 14 eV, the mean ε₂, smoothed, has peaks of 0.71 at 9.8 eV and 2.1 at 12.0 eV.", "The remaining notes are on the crystal's structure and ground state.", "The crystal lies 21 meV per atom above another structure of this formula, a measured one (COD 9005017) in space group P3_221."]}, "run_times": {"this_property": ["HSE06 single point with band energies (36 atoms, 8 k-points, bands at 3 k-points): 30 s on 16 vCPUs (AMD EPYC).", "r²SCAN single point with independent-particle optics, 2 runs (36 atoms, 24 k-points): 17 s (1 k-point for the optics, 87 empty bands) and 7.6 min (142 empty bands) on 16 vCPUs (AMD EPYC).", "Together these used 2.2 vCPU-hours."]}}